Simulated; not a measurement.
{"material": "amorphous SiO₂/largely crystalline HfO₂ with an oxide layer of 50% Ba and 50% Te", "family": "dipole layers between amorphous silica and largely crystalline hafnia", "design": {"dopant": "Te", "codopant": "Ba", "share": 50}, "added_cations_1e14_per_cm2": {"Ba": 3.63, "Te": 3.63}, "method": "Learned potentials made this structure. NEP89 quenched the two films, and PET-MAD relaxed them, and then, with every mass set to 25 u, melted the middle of the stack at 5000 K, held it at 3200 K for 4.5 ps, cooled it to 1400 K in 9 ps and then to 100 K, and relaxed it. r²SCAN in our DFT code at 500 eV (PAW, Γ point, dipole correction) then relaxed it for up to 12 steps, towards 0.12 eV/Å. Atoms tagged 0 stayed where the potentials put them, and those tagged 2 moved as one body. The undoped stacks' and crystalline oxides' values were calculated beforehand in our DFT code, with the same PAW files. A threshold shift is the vacuum step of a blank, which is the same stack with a layer of HfO₂, less this stack's.", "check_against_measurements": {"summary": "This method missed its check against measured shifts twice. At first, against the stack with no layer, only three of La, Al, Y, Mg and Sc had the right sign, where four were asked. The blank was brought in after that, and Ti, Ta, Sr and three lanthanides were tried, the last with Y standing in for them in the melt. Differences between layers were then 0.32 V off (root mean square), where 0.25 was allowed and predicting no change gives 0.44. Against the blank, ten of the 11 shifts were too negative, and two of the three measured as positive weren't reproduced. The most negative shift was about twice the largest reported for it, and for the four new elements with negative measured shifts, differences were no better than predicting none. So the check supports a large change's direction, and not its size. Most measured doses are unknown, and two values are inferred from abstracts. The other elements, and the gap, thickness and energy, are unchecked.", "properties": {"threshold shift": {"bar": "missed, with differences between layers 0.32 V off, where 0.25 was allowed and predicting no change gives 0.44, and two of three measured positive shifts not reproduced", "least_change_taken_as_resolved": "0.75 V"}}}, "limits": "There is no silicon channel, gate metal or fixed charge, and the layer was put at the interface by hand. The potentials have no explicit long-range electrostatics. PET-MAD's energies favour large dipoles more than r²SCAN's do, so it probably exaggerates differences between layers. The slab's free faces can set its gap. The melt's height is fixed by an assumed volume for each oxide, which the added thickness mostly repeats.", "zero_of_the_shifts": "The blank only adds HfO₂ to HfO₂, which should shift nothing, yet its vacuum step lies 0.26 ± 0.05 V from that of the stack with no layer, for an unknown cause. So the zero of these shifts is unsure by about that much, and those from the blank were mostly more negative than the measured ones.", "cells": 127, "threshold_shift_V": {"mean": -1.042, "standard_error": 0.08}, "added_thickness_angstrom": {"mean": 3.346, "standard_error": 0.029}, "slab_gap_r2SCAN_plus_HSE06_opening_eV": {"mean": 4.221, "standard_error": 0.051}, "energy_per_cation_from_crystalline_oxide_eV": {"mean": -1.113, "standard_error": 0.034}, "single_cells_shifts_V": [-0.76, -1.18, -1.95, -2.51, -1.24, -1.69, -0.91, -0.62, -1.54, -1.7, -1.04, -0.68, -1.07, -1.38, -0.36, -1.37, -2.14, -1.9, -1.45, -2.22, -1.4, -1.84, -0.86, 0.41, -1.93, 0.97, -2.24, -2.02, -0.16, -0.63, -0.61, -2.41, -0.7, -2.2, -0.19, -1.9, -0.72, -0.51, 0.18, -1.54, -1.74, -0.62, -1.62, -2.34, -2.11, -1.31, 0.15, -0.61, -0.39, -0.33, -0.43, -0.07, -0.42, -0.51, -0.96, -1.56, -1.99, -1.63, -1.7, -3.72, -0.29, -1.43, -0.34, -0.83, -1.44, -0.78, -1.73, -0.35, -1.28, -1.48, -0.49, -0.27, -0.36, -1.33, -2.49, -2.55, -0.73, -2.31, -1.36, -1.78, -0.72, 0.01, -0.4, 0.39, -0.67, 0.84, 0.27, -0.78, 0.23, -0.27, -1.69, -0.3, 0.55, 0.79, -0.83, -2.64, -2.29, -1.36, -1.76, -2.3, -1.87, -1.4, -1.3, -0.54, -1.32, -1.15, 0.06, -1.9, -1.53, -0.13, -0.23, -2.97, -2.39, 0.28, -1.07, -0.87, -0.09, 0.04, -2.28, -0.37, -0.48, 0.62, -0.25, -1.16, -1.27, 0.42, -0.74], "report": "Means over 127 cells, each ± its standard error. Learned potentials melted, quenched and relaxed them, and r²SCAN relaxed their middles further.\nLeft out: 1 because an atom of the melt reached an outer face.\nThreshold shift from the blank: −1.04 ± 0.08 V. Single cells scatter by 0.90 V, with quartiles of −1.70, −1.04 and −0.36 V.\nThat is a dipole of −0.38 ± 0.03 D for each added cation, counted positive where the hafnia's side is positive.\nFrom the stack with no layer, the shift would be −0.77 ± 0.08 V. The check against measurements didn't settle which zero is better.\nFormal ionic charges on the same atoms, with no electronic screening, would give −6.95 ± 0.54 V from the blank.\nIn 4 of the cells, HSE06 at fixed atoms moves the shift by −0.08 ± 0.02 V. That isn't included.\nNo measured shift was compared for Ba.\nNo measured shift was compared for Te.\nBa: effective coordination number 5.7, with Ba–O bonds of 2.71 Å. Of its oxygens, 42% also bind Si and 49% Hf. Its depths have a standard deviation of 2.2 Å.\nTe: effective coordination number 3.2, with Te–O bonds of 1.91 Å. Of its oxygens, 24% also bind Si and 54% Hf. Its depths have a standard deviation of 1.6 Å.\nAgainst the stack with no layer, Si–O–Si bridges change by +0.1 ± 0.2 a cell, and oxygens on just one Si by +0.1 ± 0.4. Against the blank, whose HfO₂ itself opens about two bridges, they change by +2.1 ± 0.2 and −4.0 ± 0.4.\nThickness added to the stack with no layer: +3.35 ± 0.03 Å. The melt was held 3.31 Å taller, by an assumed 45.6 Å³ for each added cation with its oxygen, so this thickness mostly repeats an input.\nGap of the whole slab: 4.22 ± 0.05 eV, against 5.09 in the blank. It is r²SCAN's mean of 3.22 eV, plus the 1.00 eV that HSE06 adds in 4 of the cells.\nIn r²SCAN the highest filled state lies 90% on O, 5% on Te, with 32% in the two unmelted outer layers. In r²SCAN the lowest empty state lies 47% on O, 43% on Te, 5% on Hf, with 5% in the two unmelted outer layers. A state's shares are as our DFT code divides it among the atoms, and another division would give other shares.\nEnergy to take in a cation from BaO (space group 225, relaxed in r²SCAN in VASP) and TeO₂ (space group 61, relaxed in r²SCAN in VASP): −1.11 ± 0.03 eV. It includes what the fast quench leaves in the glass.\nr²SCAN's root mean square force on the melted atoms was 0.31 eV/Å before it relaxed them. The largest force left in a cell has a median of 0.11 eV/Å, and is at most 1.68.", "run_times": ["melt and quench of 2 cells with the learned potential PET-MAD, 64 runs (164 atoms): 2,436 to 5,922 s each on 4 vCPUs (AMD EPYC, Intel Xeon).", "r²SCAN relaxation in our DFT code, 127 runs (164 atoms): 134 to 1,048 s each on 16 vCPUs (AMD EPYC, Intel Xeon).", "HSE06 single point in our DFT code, 4 runs (164 atoms): 400 to 877 s each on 16 vCPUs (AMD EPYC, Intel Xeon)."]}